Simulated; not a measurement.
{"formula": "TiSn2O4", "space_group": "P4_2/mbc", "property": "point defect", "of": {"defect": "Pm on Sn's site"}, "method": {"name": "r²SCAN supercell at one k-point, searched from several starting structures in PBEsol, relaxed in VASP, given its energies by single points in our DFT code, corrected for its size, and set against HSE06's band edges, with the 4f electrons of Pm held in the core, as many as Pm³⁺ has", "program": "VASP 6.6.1 for the supercells' structures, with our DFT code for their energies, our DFT code for the band edges and the permittivity, and pydefect 0.10.1 for the correction", "known_error": "This sort of defect wasn't checked systematically, but donors' levels deeper than 0.1 eV were 0.4 eV from measured ones on average, and anion vacancies' 0.6 eV; any level at which the 4f shell of Pm gains or loses an electron is missing, and so is any charge that needs one; formation energies were 0.5 eV off for Schottky and Frenkel pairs, nearly all in halides, and a like calculation of neutral oxygen vacancies was 0.8 eV off. All those tests but the oxygen vacancies' had VASP's energies for the supercells, and not our DFT code's. The cells weren't relaxed again in our DFT code, which would usually change the energies only slightly."}, "notes": ["Charges from +1 to −1 were calculated, in a supercell of 56 atoms whose images lie 10.4 Å apart. There, at one mean-value k-point, away from Γ, VASP relaxed seven defect structures with PBEsol, and then, with r²SCAN, the best at each charge that the defect held. A relaxation stops, often at its first step in the second functional, once it is predicted to gain under 4 meV more in the first or 8 meV in the second, and that gain is counted. One that runs out of steps may have up to 50 meV left. The size correction (after Kumagai and Oba) uses a static permittivity of 22 to over 200 by axis.", "O₂ is taken as no richer than at 1000 K and 1 bar, and all else is at 0 K.", "Only the nearest neighbours are listed, so longer bonds may be left out.", "The remaining notes are on the crystal's structure and ground state.", "The gap in r²SCAN is typically 20 to 30% too narrow, by our tests."], "caution": "Some of these results are doubtful; see the notes after them.", "values": {"host_band_gap_eV": 1.96, "stable_charges": [1], "further_charges_may_be_stable": true, "transition_levels": [], "formation_energy_with_fermi_level_at_valence_band_top_eV": {"+1": 0.35}, "formation_energy_with_fermi_level_in_mid_gap_eV": 1.33, "growth_for_these_energies": {"favours_the_defect": "most", "chemical_potentials_from_elements_at_0_K_eV": {"Pm": -5.74, "Sn": 0.0}, "in_equilibrium_with": ["the phases into which the crystal would decompose, in its place", "elemental Sn", "solid SnO₂ from the Materials Project", "solid Pm₂Ti₄O₁₁ (structure by analogy)"]}}, "structure": {"cell": {"a": 8.535, "c": 5.922}, "sites": [["Ti", "4d", 0, 0.5, 0.25], ["Sn", "8h", 0.148, 0.1633, 0], ["O", "8g", 0.3366, 0.8366, 0.25], ["O", "8h", 0.0979, 0.6191, 0]], "relaxed_in": "r²SCAN", "starting_structure": "a calculated one from the Materials Project"}, "ground_state": {"method": "r²SCAN", "program": "our DFT code", "energy_above_hull_meV_per_atom": 23, "magnetic_order": "none"}, "notes_on_the_results": {"notes": ["Aligned by the mean electrostatic potential, HSE06's valence-band top lies 0.26 eV below r²SCAN's, and its conduction-band bottom 0.51 eV above r²SCAN's, whose gap is 1.19 eV with the supercell's settings. These values leave out spin–orbit coupling, which hardly changes the ground state's gap. Unless it is said below, a deep level stays put while those edges move, so its depth changes by that edge's shift.", "The formation energies and levels are from single points in our DFT code with r²SCAN, at the same k-point, on the structures that VASP relaxed: the perfect cell's and the defect's at a charge of +1, and also as the trapped electron distorts it. The elements' energies are our DFT code's too, as the chemical potentials are. The structures, the spins, the orbitals that decide which states count and the relaxation that follows a capture are VASP's. So are r²SCAN's own gap and band edges above, and the energy by which the perfect crystal traps a carrier, which therefore compares only roughly with the energies here. Our DFT code holds the 4f electrons of Pm in the core too, with an f projector that was set by agreement with VASP.", "It isn't known whether the defect can turn negative.", "At a charge of +1, it has 4 O at 2.21 to 2.67 Å, where Sn had 4 O at 2.10 to 2.80 Å. At a charge of 0 the defect has the localised electron. 66% of its orbital is on one Ti, with 21% in all on two more Ti nearby. The first Ti's 6 bonds to O, of 1.97 to 2.03 Å, lengthen by between 0.00 and 0.10 Å.", "These energies put the crystal 23 meV per atom above its competing phases of other formulas, which is within the functional's error, so it is taken as level with them, which narrows the chemical potentials' range or fixes them.", "The following capture's numbers are only for information, and aren't settled, since the energy of one of its two charges isn't. At a charge of 0 the defect can capture a hole from the valence-band top, which frees 1.59 eV. The atoms then move, by 1.8 amu^½ Å in mass-weighted distance, and give 0.70 eV to phonons, so the emission peaks at 0.89 eV. Of that relaxation, 0.29 eV is the correction for the cell's size, mostly for the ions' polarisation beyond it. The motion and its forces are only those within the cell. By the forces that set off that motion, the phonons' mean energy is 65 meV, and so the Huang–Rhys factor is 11. That makes the band 0.50 eV wide at half its height in the cold, and 0.54 eV at 300 K. The two states' parabolas cross 0.28 eV up, which is the classical barrier to capture without light. Any error in HSE06's gap passes into these energies.", "The 4f electrons of Pm are held in the core, so any band edge, level or trapping that they would bring is left out. At a charge of −1 the extra electrons spread widely from each of the search's usual starting structures that settled in PBEsol, whose conduction band lies too low. A DX centre isn't ruled out.", "An electron traps itself beside it by 0.38 eV, and in the perfect crystal by 0.31 eV, both by VASP, so the defect hardly binds it, and the energy and levels at a charge of 0 aren't counted.", "These numbers aren't settled, and are only for information. With the Fermi level at the valence-band top, the formation energy came out at 1.94 eV at a charge of 0. A localised carrier's energy is from an orbital of the distorted cell without it, and moves with its band edge from r²SCAN to HSE06. Counted from the valence-band top, the runs put the level (+1/0) at 1.59 eV."]}, "run_times": {"this_property": ["Our DFT code, r²SCAN single point, 2 runs: 16 s (28 atoms, 24 k-points) and 24 s (56 atoms, 1 k-point) on 4 vCPUs (Intel Xeon).", "Our DFT code, r²SCAN single point, 2 runs (56 atoms, 1 k-point, charged cell): 20 to 22 s each on 16 vCPUs (Intel Xeon).", "Our DFT code, HSE06 single point with band energies (28 atoms, 54 k-points, bands at 1 k-point): 4.2 min on 16 vCPUs (AMD EPYC).", "Our DFT code, r²SCAN single point with band energies, 2 runs (28 atoms, 54 k-points): 20 s (bands at 4 k-points) and 40 s (bands at 12 k-points) on 4 vCPUs.", "Our DFT code, r²SCAN DFPT Γ-point phonons, permittivity and Born charges with their ground state (28 atoms, 54 k-points, further k-points of its own for the field's response): 3.7 min on 16 vCPUs (AMD EPYC).", "Our DFT code, r²SCAN DFPT Γ-point phonons with their ground state (28 atoms, 192 k-points): 12 min on 16 vCPUs (Intel Xeon).", "pydefect, finite-size charge corrections, 14 runs: 2 to 3 s each on 4 vCPUs, summing to 32 s.", "Its runs, timed or not, include those on the perfect crystal, and any on an element, but not those behind its hull of competing phases."]}}